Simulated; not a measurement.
{"formula": "Pt2CuAu8", "space_group": "C2/m", "property": "relaxed structure and formation energy", "method": {"name": "r²SCAN", "program": "dft", "known_error": "On alloys and other crystals with few anions or none in our tests, it missed measured formation enthalpies by 0.05 eV per atom and volumes by 1.5% on average. Its competing phases and elements may have used any of our builds. Put on one zero, their energies agreed within 0.13 meV per atom in nine of ten, but about one magnetic run in fifty ended in another state."}, "notes": ["A learned potential took the relaxation's first steps, and DFT finished it. No distortion of lower symmetry was looked for, except any that an order of spins or orbitals brings, so the crystal may be unstable against one.", "The values with spin–orbit coupling rest on a further run, with no atom moved. All the others leave it out.", "The hull is built from a list of measured and predicted phases of these elements, in the same method. Most of those were relaxed by a learned potential and then loosely by DFT, which in a few left the potential's cell as it was.", "In our tests the cohesive energies of 22 transition metals missed by 0.4 eV per atom on average, and a compound carries its elements' errors in proportion.", "The states at the Fermi level are averaged over about 0.1 eV.", "A label such as Au1 counts that element's sites, in the structure's order.", "The formation energy is relative to fcc Pt, fcc Cu and fcc Au.", "Our list of phases has no other structure of this formula, so none was compared."], "structure": {"cell": {"a": 14.608, "b": 4.06, "c": 6.351, "beta": 104.67}, "sites": [["Pt", "4i", 0.2736, 0, 0.3674], ["Cu", "2a", 0, 0, 0], ["Au", "4i", 0.0908, 0, 0.4497], ["Au", "4i", 0.1803, 0, 0.9108], ["Au", "4i", 0.3645, 0, 0.8172], ["Au", "4i", 0.4548, 0, 0.2636]], "relaxed_in": "r²SCAN", "before_relaxation": {"source": "a calculated one from the Alexandria database", "space_group": "C2/m", "cell": {"a": 14.787, "b": 4.095, "c": 6.452, "beta": 105.09}, "sites": [["Pt", "4i", 0.2733, 0, 0.3672], ["Cu", "2a", 0, 0, 0], ["Au", "4i", 0.0913, 0, 0.4509], ["Au", "4i", 0.1806, 0, 0.9114], ["Au", "4i", 0.3647, 0, 0.8168], ["Au", "4i", 0.4545, 0, 0.2642]]}}, "values": {"formation_energy_eV_per_atom": 0.006, "energy_above_hull_meV_per_atom": 48, "cohesive_energy_eV_per_atom": 3.87, "band_gap_eV": 0.0, "states_at_fermi_level_per_eV_per_atom": 0.32, "unenhanced_sommerfeld_coefficient_mJ_per_K2_per_mol_of_atoms": 0.74, "density_g_per_cm3": 18.5, "volume_Å3_per_atom": 16.56, "magnetic_order": "none", "formation_energy_with_spin_orbit_eV_per_atom": 0.0, "band_gap_with_spin_orbit_eV": 0.0, "states_at_fermi_level_with_spin_orbit_per_eV_per_atom": 0.33, "dimensions_of_bonding": 3, "is_polar": false, "nearest_neighbours_Å": {"Au–Au": 2.81, "Cu–Au": 2.81, "Pt–Au": 2.83}, "neighbours": {"Pt": "10 Au at 2.83 to 2.89 Å and 2 Pt at 2.83 Å [cuboctahedron]", "Cu": "12 Au (4 at 2.81, 4 at 2.83 and 4 at 2.87 Å) [cuboctahedron]", "Au1": "8 Au at 2.83 to 2.91 Å, 1 Cu at 2.83 Å and 3 Pt (1 at 2.85 and 2 at 2.87 Å) [cuboctahedron]", "Au2": "1 Cu at 2.83 Å, 8 Au (4 at 2.85, 1 at 2.89 and 3 at 2.90 Å) and 3 Pt at 2.88 Å [cuboctahedron]", "Au3": "7 Au at 2.81 to 2.90 Å, 3 Pt (1 at 2.83 and 2 at 2.89 Å) and 2 Cu at 2.87 Å [cuboctahedron]", "Au4": "9 Au at 2.81 to 2.96 Å, 2 Cu at 2.81 Å and 1 Pt at 2.88 Å [cuboctahedron]"}, "lowest_mixture_of_other_formulas": [{"formula": "Au", "share_of_atoms": 0.727}, {"formula": "Pt3Cu", "space_group": "Cmmm", "share_of_atoms": 0.182, "formation_energy_eV_per_atom": -0.141, "structure_is_from": "Alexandria"}, {"formula": "PtCu", "space_group": "R-3m", "share_of_atoms": 0.091, "formation_energy_eV_per_atom": -0.184, "structure_is_from": "the Materials Project"}], "energy_above_that_mixture_meV_per_atom": 48}, "notes_on_the_results": {"notes": ["No lower state came from starting with parallel or opposed spins."]}, "run_times": {"relaxation_and_ground_state": ["The learned potential PET-MAD, first guess at the structure, which DFT may not use (11 atoms): 14 s on 4 vCPUs (AMD EPYC).", "r²SCAN single point, 4 runs (11 atoms): from 12 s (72 k-points, spin-polarised) to 14 s (240 k-points, light settings) on 4 vCPUs (AMD EPYC), summing to 51 s.", "r²SCAN single point, 9 runs: from 9 s (11 atoms, 200 k-points, spin-polarised, light settings) to 47 s (22 atoms, 120 k-points, spin-polarised, light settings) on 16 vCPUs, summing to 4.2 min.", "r²SCAN relaxation (11 atoms, 225 k-points, 6 steps): 15 s on 16 vCPUs (Intel Xeon).", "r²SCAN single point with band energies (11 atoms, 240 k-points, bands at 348 k-points): 25 s on 16 vCPUs (Intel Xeon).", "r²SCAN single point with density of states (11 atoms, 135 k-points, 1,080-point k-mesh for the density of states): 17 s on 16 vCPUs (Intel Xeon).", "r²SCAN+SOC single point with density of states (11 atoms, 135 k-points, 1,080-point k-mesh for the density of states): 1.7 min on 16 vCPUs (Intel Xeon).", "Together these used 1.9 vCPU-hours."]}}